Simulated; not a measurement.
{"material": "amorphous SiO₂/largely crystalline HfO₂ with an oxide layer of 50% Ge and 50% Sr, at 3.6×10¹⁴ cations/cm²", "family": "thinner and thicker dipole layers between amorphous silica and largely crystalline hafnia", "design": {"dopant": "Sr", "codopant": "Ge", "share": 50, "cations": 4}, "added_cations_1e14_per_cm2": {"Ge": 1.81, "Sr": 1.81}, "method": "Learned potentials made this structure. NEP89 quenched the two films, and PET-MAD relaxed them, and then, with every mass set to 25 u, melted the middle of the stack at 5000 K, held it at 3200 K for 4.5 ps, cooled it to 1400 K in 9 ps and then to 100 K, and relaxed it. r²SCAN at 500 eV (PAW, Γ point, dipole correction) then relaxed it for up to 12 steps, towards 0.12 eV/Å. Atoms tagged 0 stayed where the potentials put them, and those tagged 2 moved as one body. The undoped stacks' and crystalline oxides' values were calculated beforehand in the DFT code, with the same PAW files. A threshold shift is the vacuum step of a blank, which is the same stack with a layer of HfO₂, less this stack's. The blank's layer has as many cations as this one. What HSE06 adds to the blank is taken from a blank with eight. No cell was tested for whether bonds still join the silica to the hafnia.", "check_against_measurements": "At this dose the method failed its check. With La, Al and Y, mean shifts from the blank were 0.165 V off, where predicting no shift gives 0.166, though the three came out in the measured order. From the stack with no layer, which wasn't the check's zero, they were 0.05 V off. The measured values were interpolated or scaled from other doses, and the other elements and quantities are unchecked at this one. No measured shift was compared for Ge. Measured with Sr alone, in other stacks: the most negative of five caps of unknown dose (Kirsch et al., Applied Physics Letters, 2008), whose shifts were 0.25 to 0.6 V in size (Sivasubramani et al., VLSI Symposium 2007).", "limits": "There is no silicon channel, gate metal or fixed charge, and the layer was put at the interface by hand. The potentials have no explicit long-range electrostatics. PET-MAD's energies favour large dipoles more than r²SCAN's do, so it probably exaggerates differences between layers. The slab's free faces can set its gap. The melt's height is fixed by an assumed volume for each oxide, which the added thickness mostly repeats.", "note": "This is one small glass. Its step scatters from glass to glass by 0.6 to 1.2 V, depending on the layer, so only the mean of many is a prediction. A state's shares are as the DFT code divides it among the atoms, and another division would give other shares.", "zero_of_the_shifts": "The blank only adds HfO₂ to HfO₂, which should shift nothing, yet its vacuum step lies 0.21 ± 0.05 V from that of the stack with no layer, for an unknown cause. So the zero of these shifts is unsure by about that much, and those from the blank were mostly more negative than the measured ones.", "threshold_shift_of_all_cells_V": {"mean": -0.44, "standard_error": 0.072, "cells": 128, "mean_from_the_stack_with_no_layer": -0.226}, "r2SCAN": {"vacuum_step_hafnia_less_silica_eV": -0.959, "slab_gap_eV": 4.515, "highest_filled_state_shares": {"O": 0.96, "Si": 0.0, "Hf": 0.04, "Sr": 0.0, "Ge": 0.0}, "lowest_empty_state_shares": {"O": 0.4, "Si": 0.0, "Hf": 0.6, "Sr": 0.0, "Ge": 0.0}, "threshold_shift_V": -0.429, "largest_force_left_eV_per_angstrom": 0.087, "dopants": {"Ge": {"effective_coordination_number": 3.97, "oxygen_bond_angstrom": 1.749, "share_of_its_oxygens_on_Si": 0.25, "share_of_its_oxygens_on_Hf": 0.75}, "Sr": {"effective_coordination_number": 4.24, "oxygen_bond_angstrom": 2.506, "share_of_its_oxygens_on_Si": 0.1, "share_of_its_oxygens_on_Hf": 0.9}}, "Si_O_Si_bridges": 45, "oxygens_on_one_Si": 6, "O_O_bonds": 0}, "structure_from_the_learned_potentials": {"cell_angstrom": [10.5, 10.5, 28.0], "elements": "O O Si O Si O O O O O Si Si O O O O O O O Si O O Si O O O O O Si O O O O Si O Si O Si O O Si O O O Si O O O Si O Si Si Si Si Si O O O O O O O O O Si Si Si Si O Si O Si O O O Hf O O O O O O O Hf Hf O O O O O Hf Hf O O O O O O Hf Hf O O Hf O Hf O O Hf Hf O Hf Hf O O Hf O Hf O O Hf O O O O O O Hf O Hf O O Hf O O O Hf O Hf Hf O O Hf Hf O O O Sr Ge O Ge O O Sr O", "tags": "1110110010000111110001001100101010111010100110110100000000110000011111112122121211122221112122111121111112211221122212222121222211221112112221121111111111", "positions_angstrom": [[1.944, 3.447, 11.737], [10.211, 4.709, 9.539], [2.13, 0.542, 9.513], [2.556, 7.418, 8.717], [1.182, 2.032, 11.921], [7.348, 10.484, 14.861], [2.048, 0.667, 7.89], [3.734, 3.728, 5.956], [1.673, 9.523, 9.854], [0.396, 8.59, 7.672], [4.088, 7.032, 8.366], [5.14, 9.681, 6.837], [4.251, 5.845, 7.279], [2.124, 1.261, 12.956], [5.104, 10.474, 11.898], [8.234, 4.131, 12.415], [0.12, 7.392, 9.876], [0.742, 5.726, 11.726], [7.866, 5.01, 7.567], [4.957, 4.532, 6.641], [5.914, 10.472, 8.039], [8.211, 0.002, 9.341], [1.022, 4.642, 8.53], [4.654, 8.32, 7.576], [6.229, 1.569, 10.197], [6.358, 8.877, 10.172], [7.579, 8.41, 7.868], [7.849, 2.363, 8.306], [8.72, 2.553, 12.239], [9.134, 9.117, 5.795], [10.258, 2.35, 12.702], [1.551, 3.405, 7.618], [7.149, 4.297, 9.937], [1.189, 8.236, 9.02], [5.336, 1.826, 14.5], [10.15, 6.02, 10.538], [4.633, 7.906, 11.863], [7.139, 3.821, 8.386], [3.465, 5.604, 11.771], [9.204, 5.132, 5.424], [2.113, 4.941, 11.237], [6.347, 9.361, 5.762], [3.873, 10.435, 6.164], [2.206, 4.951, 9.6], [5.776, 9.039, 11.678], [7.524, 7.031, 5.681], [6.136, 5.729, 11.862], [1.08, 1.43, 10.409], [2.306, 0.413, 6.306], [3.637, 0.933, 9.953], [7.704, 5.474, 6.018], [7.001, 9.549, 8.862], [0.225, 5.644, 5.812], [2.143, 3.384, 6.076], [7.676, 8.526, 6.242], [5.615, 3.677, 7.857], [6.231, 4.824, 5.612], [2.024, 1.841, 5.573], [4.868, 6.507, 9.674], [8.774, 2.146, 10.702], [0.423, 7.21, 5.356], [0.58, 5.734, 7.405], [1.295, 9.807, 5.64], [1.266, 4.502, 5.247], [0.193, 8.676, 6.08], [4.764, 6.416, 11.289], [7.484, 5.076, 11.28], [7.744, 1.506, 9.665], [8.648, 6.217, 11.114], [6.916, 1.515, 14.438], [4.52, 2.534, 11.95], [4.841, 1.31, 10.999], [9.225, 6.868, 20.918], [2.907, 1.896, 15.552], [7.476, 9.621, 22.692], [5.728, 8.332, 22.312], [5.803, 0.192, 17.081], [2.23, 4.349, 20.728], [3.981, 10.426, 19.064], [3.979, 1.938, 22.751], [7.54, 8.324, 18.722], [7.701, 3.1, 18.51], [5.334, 7.971, 17.449], [9.232, 3.09, 22.316], [0.477, 0.505, 21.218], [5.733, 4.34, 20.732], [0.481, 1.939, 22.745], [7.704, 2.419, 15.534], [0.588, 0.24, 18.941], [6.198, 5.436, 16.879], [9.226, 8.333, 22.311], [9.274, 9.497, 18.52], [3.973, 9.623, 22.686], [7.477, 7.181, 22.739], [2.775, 2.322, 18.215], [2.797, 10.045, 16.797], [3.964, 5.092, 19.014], [9.377, 8.076, 16.981], [7.477, 5.75, 21.212], [7.374, 1.533, 17.327], [9.137, 5.552, 16.963], [5.434, 2.681, 17.518], [5.864, 9.498, 18.683], [9.073, 0.457, 17.148], [2.072, 9.41, 18.661], [3.974, 7.183, 22.738], [3.977, 4.378, 22.684], [2.128, 4.108, 18.608], [4.007, 1.316, 17.056], [0.473, 9.624, 22.683], [3.976, 5.752, 21.212], [7.463, 6.92, 17.249], [7.487, 5.642, 19.097], [7.481, 1.936, 22.753], [3.978, 0.505, 21.224], [0.479, 4.379, 22.68], [3.858, 8.284, 16.163], [5.731, 9.591, 20.734], [2.228, 6.871, 20.914], [5.732, 3.087, 22.319], [2.23, 1.619, 20.93], [7.439, 0.319, 19.129], [5.727, 6.865, 20.922], [3.52, 6.713, 15.06], [2.225, 9.595, 20.728], [9.23, 4.344, 20.729], [2.23, 3.09, 22.314], [5.73, 1.616, 20.937], [3.528, 2.498, 13.749], [7.604, 1.698, 12.975], [9.228, 1.619, 20.932], [7.479, 0.502, 21.225], [0.482, 5.587, 19.063], [0.397, 8.245, 18.914], [2.324, 7.69, 17.473], [2.226, 8.335, 22.308], [4.938, 9.106, 14.723], [5.819, 4.396, 18.463], [0.476, 5.754, 21.206], [7.482, 4.377, 22.687], [9.221, 9.594, 20.732], [9.24, 4.339, 18.616], [0.451, 6.838, 17.369], [0.478, 7.183, 22.734], [6.966, 8.739, 12.735], [1.921, 5.04, 16.861], [9.046, 5.914, 14.364], [2.242, 5.568, 15.195], [7.373, 7.547, 15.231], [6.638, 8.941, 14.464], [0.708, 6.469, 15.166], [2.634, 4.245, 14.166], [0.689, 1.49, 16.599], [0.24, 3.171, 18.195]]}, "structure_after_r2SCAN": {"cell_angstrom": [10.5, 10.5, 28.0], "elements": "O O Si O Si O O O O O Si Si O O O O O O O Si O O Si O O O O O Si O O O O Si O Si O Si O O Si O O O Si O O O Si O Si Si Si Si Si O O O O O O O O O Si Si Si Si O Si O Si O O O Hf O O O O O O O Hf Hf O O O O O Hf Hf O O O O O O Hf Hf O O Hf O Hf O O Hf Hf O Hf Hf O O Hf O Hf O O Hf O O O O O O Hf O Hf O O Hf O O O Hf O Hf Hf O O Hf Hf O O O Sr Ge O Ge O O Sr O", "tags": "1110110010000111110001001100101010111010100110110100000000110000011111112122121211122221112122111121111112211221122212222121222211221112112221121111111111", "positions_angstrom": [[2.049, 3.456, 11.758], [10.21, 4.69, 9.529], [2.183, 0.525, 9.524], [2.556, 7.418, 8.717], [1.314, 2.04, 11.964], [7.636, 10.227, 14.885], [2.048, 0.667, 7.89], [3.734, 3.728, 5.956], [1.669, 9.522, 9.851], [0.396, 8.59, 7.672], [4.088, 7.032, 8.366], [5.14, 9.681, 6.837], [4.251, 5.845, 7.279], [2.213, 1.224, 13.003], [5.234, 10.412, 11.972], [8.247, 4.057, 12.416], [0.141, 7.37, 9.886], [0.734, 5.675, 11.732], [7.866, 5.01, 7.567], [4.957, 4.532, 6.641], [5.914, 10.472, 8.039], [8.237, -0.004, 9.292], [1.022, 4.642, 8.53], [4.654, 8.32, 7.576], [6.275, 1.52, 10.214], [6.426, 8.868, 10.2], [7.579, 8.41, 7.868], [7.849, 2.363, 8.306], [8.817, 2.502, 12.252], [9.134, 9.117, 5.795], [10.369, 2.397, 12.683], [1.551, 3.405, 7.618], [7.161, 4.272, 9.941], [1.189, 8.236, 9.02], [5.624, 1.593, 14.603], [10.152, 5.996, 10.537], [4.718, 7.877, 11.903], [7.139, 3.821, 8.386], [3.452, 5.652, 11.78], [9.204, 5.132, 5.424], [2.134, 4.937, 11.237], [6.347, 9.361, 5.762], [3.873, 10.435, 6.164], [2.205, 4.953, 9.598], [5.897, 8.971, 11.737], [7.524, 7.031, 5.681], [6.136, 5.661, 11.861], [1.193, 1.443, 10.444], [2.306, 0.413, 6.306], [3.71, 0.82, 9.989], [7.704, 5.474, 6.018], [7.001, 9.549, 8.862], [0.225, 5.644, 5.812], [2.143, 3.384, 6.076], [7.676, 8.526, 6.242], [5.615, 3.677, 7.857], [6.231, 4.824, 5.612], [2.024, 1.841, 5.573], [4.869, 6.517, 9.68], [8.817, 2.103, 10.71], [0.423, 7.21, 5.356], [0.58, 5.734, 7.405], [1.295, 9.807, 5.64], [1.266, 4.502, 5.247], [0.193, 8.676, 6.08], [4.789, 6.398, 11.299], [7.501, 5.027, 11.301], [7.783, 1.492, 9.661], [8.652, 6.172, 11.108], [7.202, 1.276, 14.548], [4.599, 2.419, 12.022], [4.915, 1.216, 11.04], [9.598, 6.489, 21.103], [3.208, 1.496, 15.656], [7.849, 9.242, 22.876], [6.102, 7.953, 22.496], [6.167, -0.14, 17.234], [2.603, 3.969, 20.913], [4.35, 10.08, 19.254], [4.353, 1.559, 22.935], [7.896, 7.991, 18.888], [8.066, 2.77, 18.667], [5.713, 7.651, 17.606], [9.605, 2.711, 22.501], [0.85, 0.125, 21.402], [6.107, 3.961, 20.916], [0.854, 1.559, 22.93], [8.004, 2.104, 15.691], [0.95, -0.116, 19.132], [6.565, 5.099, 17.041], [9.6, 7.954, 22.495], [9.625, 9.154, 18.691], [4.346, 9.244, 22.871], [7.85, 6.802, 22.923], [3.119, 1.987, 18.317], [3.167, 9.71, 16.998], [4.333, 4.729, 19.192], [9.725, 7.744, 17.138], [7.85, 5.37, 21.396], [7.723, 1.204, 17.484], [9.499, 5.225, 17.124], [5.783, 2.344, 17.69], [6.224, 9.179, 18.856], [9.415, 0.108, 17.31], [2.438, 9.063, 18.85], [4.348, 6.804, 22.922], [4.351, 3.999, 22.868], [2.492, 3.768, 18.784], [4.362, 0.994, 17.162], [0.846, 9.245, 22.867], [4.349, 5.372, 21.396], [7.801, 6.608, 17.402], [7.851, 5.314, 19.264], [7.855, 1.557, 22.937], [4.351, 0.125, 21.408], [0.852, 4.0, 22.864], [4.215, 7.951, 16.348], [6.104, 9.212, 20.918], [2.601, 6.492, 21.098], [6.105, 2.708, 22.503], [2.604, 1.24, 21.114], [7.797, -0.018, 19.301], [6.1, 6.486, 21.106], [3.904, 6.364, 15.263], [2.598, 9.215, 20.913], [9.603, 3.964, 20.913], [2.604, 2.711, 22.499], [6.104, 1.236, 21.121], [3.765, 2.214, 13.882], [7.833, 1.576, 13.077], [9.601, 1.24, 21.117], [7.852, 0.123, 21.41], [0.852, 5.244, 19.24], [0.747, 7.9, 19.078], [2.689, 7.353, 17.656], [2.6, 7.956, 22.492], [5.218, 8.834, 14.887], [6.194, 4.055, 18.628], [0.85, 5.374, 21.391], [7.855, 3.998, 22.871], [9.595, 9.215, 20.916], [9.599, 4.016, 18.789], [0.805, 6.504, 17.548], [0.851, 6.804, 22.918], [7.087, 8.587, 12.77], [2.277, 4.704, 17.033], [9.411, 5.674, 14.514], [2.593, 5.259, 15.379], [7.69, 7.31, 15.322], [6.902, 8.682, 14.537], [1.069, 6.17, 15.347], [2.926, 3.952, 14.311], [1.049, 1.135, 16.816], [0.591, 2.842, 18.368]]}, "run_times": ["melt and quench of 2 cells with the learned potential PET-MAD, 64 runs (154 atoms): 1,842 to 5,367 s each on 4 vCPUs (AMD EPYC, Intel Xeon).", "r²SCAN relaxation, 128 runs (154 atoms): 109 to 813 s each on 16 vCPUs (AMD EPYC, Intel Xeon).", "HSE06 single point, 4 runs (154 atoms): 447 to 645 s each on 16 vCPUs (AMD EPYC)."]}